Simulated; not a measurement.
{"formula": "TiTaWIr", "space_group": "F-43m", "property": "optical response and colour of a metal", "method": {"name": "r²SCAN", "program": "dft", "known_error": "In our tests on 21 metals, its reflectance near 633 nm missed the measured one by 4 percentage points in the median, but by 19 to 28 in copper, TiN and AuAl₂, and in an earlier test by 38 in VN."}, "notes": ["The spectrum is that of independent particles, without local fields or spin–orbit coupling. The free electrons' damping isn't calculated, but taken as 0.1 eV. The transitions between bands are smeared by 0.1 eV, and their lifetimes, which would smooth peaks and dips, are left out.", "A reflectance is a flat surface's at normal incidence, and the colour is that of its mirror reflection in daylight. They and ε are means over polarisations. The film is free-standing and has that mean ε, and the sunlight is AM1.5G. The sphere is far smaller than the wavelength, and a value for a range is a mean over photon energy.", "The lowest plasmon is taken as the first energy at which ε₁ rises through zero with an ε₂ under 2, or under 5 if that zero is sharp. The strongest peak of energy loss can lie far higher. Over 8 eV ε₁ often grazes zero, so the plasmon can be many eV wide, and another zero could have counted. Its energy hasn't been tested against measurement."], "structure": {"cell": {"a": 6.32}, "sites": [["Ti", "4a", 0, 0, 0], ["Ta", "4b", 0.5, 0.5, 0.5], ["W", "4c", 0.25, 0.25, 0.25], ["Ir", "4d", 0.75, 0.75, 0.75]], "relaxed_in": "r²SCAN", "starting_structure": "a calculated one from the Alexandria database"}, "values": {"unscreened_plasma_energy_of_free_electrons_eV": 3.29, "lowest_plasmon_eV": 16.21, "interband_onset_eV": null, "reflectance_percent": {"450 nm": 59, "550 nm": 63, "633 nm": 67, "650 nm": 65}, "permittivity_at_633_nm": {"ε1": 9.4, "ε2": 55}, "interband_ε2": {"0.5 eV": 28, "0.75 eV": 53, "1 eV": 34, "1.25 eV": 39, "1.5 eV": 49, "2 eV": 53, "3 eV": 27, "5 eV": 17}, "colour_CIELAB": {"L*": 84, "a*": 2, "b*": 4, "C*": 4}, "sunlight_absorbed_by_an_opaque_piece_percent": 38, "daylight_through_a_10_nm_film_percent": 10, "absorption_of_a_small_sphere_in_water_um2_per_um3": {"400 to 700 nm": 8.0, "700 to 1350 nm": 2.4}, "mean_interband_ε2_from_800_to_2500_nm": 41}, "ground_state": {"method": "r²SCAN", "program": "dft", "energy_above_hull_meV_per_atom": 38, "magnetic_order": "none"}, "notes_on_the_results": {"notes": ["The mean ε₁ first rises through zero at 0.41 eV, but with an ε₂ of 37 that is too damped to count as a plasmon. The lowest zero that is sharp, or has little loss, is the plasmon at 16.21 eV.", "Up to 8 eV, the mean ε₂ of the transitions between bands has local peaks of 53 at 0.8 eV, 49 at 1.5 eV, 55 at 2.0 eV and 17 at 5.1 eV. It is already over 1 at 0.3 eV, the lowest energy that is looked at, so no onset is given. A clear window, in which it stays under 1 just above the plasmon, is looked for only where the plasmon lies under 5 eV.", "The absorption of a small sphere of it in water has no strong, clear peak between 0.5 and 5 eV, but rises to 31 μm² per μm³ by 5 eV. The sphere's plasmon needs ε₁ near −3.5 and a small ε₂.", "The remaining notes are on the crystal's structure and ground state.", "Spin–orbit coupling takes the ground state's density of states at the Fermi level from 0.21 to 0.13 per eV per atom."]}, "run_times": {"this_property": ["r²SCAN single point with independent-particle optics (4 atoms, 1,024 k-points, 69 bands, k·p interpolation between the k-points): 29 s on 4 vCPUs (AMD EPYC)."]}}